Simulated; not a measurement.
{"formula": "Mg2RuH4", "space_group": "Cmcm", "property": "dielectric response", "method": {"name": "r²SCAN perturbation theory, at 0 K", "program": "dft", "known_error": "In our tests against measurements, in r²SCAN, electronic permittivities over 5, in transition metals' compounds, were typically 16% too high (12 crystals), and static ones under 20 in those compounds were 13% off (10, mostly measured at room temperature)."}, "notes": ["In our tests on crystals that have gaps under 1.5 eV and no Pb or Bi, the electronic permittivity was up to 40% off.", "The indices and the reflectance, at normal incidence, hold well below the gap and above the vibrations, and the polarisability is by Clausius and Mossotti's relation. A single permittivity is a mean over directions, and the single index and the reflectance follow from the mean electronic permittivity. The principal indices are listed lowest first, and the birefringence is their spread.", "Tensors have x along a and y in the plane of a and b, and a Born tensor is that of the atom at its site's listed position, with a row for each direction of the field. An element's sites are numbered in the structure's order.", "The listed frequencies are harmonic, at Γ and transverse, with each degenerate set given once. Stability away from Γ wasn't calculated.", "The remaining notes are on the crystal's structure and ground state.", "The gap in r²SCAN is typically 20 to 30% too narrow, by our tests."], "caution": "Some of these results are doubtful; see the notes after them.", "values": {"static_permittivity": 13.0, "electronic_permittivity": 6.0, "ionic_permittivity": 6.98, "refractive_index": 2.45, "principal_refractive_indices": [2.257, 2.432, 2.642], "birefringence": 0.384, "reflectance_below_the_gap": 0.176, "electronic_polarisability_Å3_per_formula_unit": 10.4, "static_permittivity_tensor": [[10.8, 0, 0], [0, 10.3, 0], [0, 0, 17.8]], "electronic_permittivity_tensor": [[5.1, 0, 0], [0, 5.91, 0], [0, 0, 6.98]], "born_charges_e": [{"site": "Mg", "mean": 1.93, "tensor": [[1.88, 0.75, 0], [1.0, 1.78, 0], [0, 0, 2.12]]}, {"site": "Ru", "mean": -3.06, "tensor": [[-2.25, 0, 0], [0, -2.95, 0], [0, 0, -3.97]]}, {"site": "H1", "mean": -0.28, "tensor": [[-0.04, 0, 0], [0, -0.41, 0.53], [0, 0.61, -0.4]]}, {"site": "H2", "mean": -0.12, "tensor": [[-0.72, -0.05, 0], [0.05, 0.11, 0], [0, 0, 0.26]]}], "infrared_active_frequencies_cm-1": [194, 207, 253, 289, 314, 480, 657, 665, 777, 898, 1017, 1678, 1813, 1817, 1905], "permittivity_that_each_adds": [3.4, 1.11, 0.74, 0.71, 0.66, 0.02, 0.11, 0.0, 0.01, 0.0, 0.0, 0.08, 0.07, 0.05, 0.01], "other_optical_frequencies_cm-1": [141, 172, 184, 187, 194, 233, 235, 276, 301, 321, 356, 464, 553, 622, 633, 705, 718, 789, 926, 1002, 1669, 1827, 1827, 1905], "highest_polar_longitudinal_frequency_cm-1": 1909}, "structure": {"cell": {"a": 6.973, "b": 8.359, "c": 4.79}, "sites": [["Mg", "8g", 0.2095, 0.1413, 0.25], ["Ru", "4c", 0, 0.8677, 0.25], ["H", "8f", 0, 0.2785, 0.5155], ["H", "8g", 0.2405, 0.8875, 0.25]], "relaxed_in": "r²SCAN", "starting_structure": "a measured one, of the deuterated compound, from the Crystallography Open Database"}, "ground_state": {"method": "r²SCAN", "program": "dft", "energy_above_hull_meV_per_atom": 0, "magnetic_order": "none"}, "notes_on_the_results": {"notes": ["The k-mesh may be coarse for the vibrations. It wasn't refined further, since a small error in their forces would change the static permittivity by under 4%.", "Of the 6.98 that the ions add to the mean permittivity, 3.40 comes from the vibration at 194 cm⁻¹ (kinetic energy 68% Mg and 31% Ru), 1.11 from that at 207 cm⁻¹ (75% Mg and 25% Ru) and 0.74 from that at 253 cm⁻¹ (73% Mg and 27% Ru). The polar vibrations' mean frequency, weighted by what each adds and taken over inverse squares, is 220 cm⁻¹.", "The lowest optical vibration's kinetic energy is 97% Mg, and the highest one's 100% H.", "The structure's symmetry forbids piezoelectricity."]}, "run_times": {"this_property": ["r²SCAN DFPT Γ-point phonons, permittivity and Born charges with their ground state (14 atoms, 96 k-points, further k-points of its own for the field's response): 22 s on 16 vCPUs (AMD EPYC)."]}}